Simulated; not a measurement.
{"formula": "SmMn2O5", "space_group": "Pbam", "property": "orbital make-up of the electronic states", "method": {"name": "r²SCAN+U (U = 1.7 eV on Mn), with Löwdin's projections of the states", "program": "our DFT code", "known_error": "In our tests on eleven compounds of Cr to Ni, VASP's U, which acts on other orbitals than our DFT code's, gave the d states 1 to 9 points more of the valence edge, in one made the lowest empty state another band's, and moved the d states' centre up by up to 0.4 eV and the anion's p down by up to 0.6 in the five where those were compared, while another choice of orbitals often changes a share by 10 to 60% of itself."}, "notes": ["Our DFT code projects the states on free atoms' orbitals, made orthogonal by Löwdin's method, and our own script averages over energy, so counts and shares are approximate.", "A shell's centre is the mean energy of the middle 80% of its filled states, over all its element's atoms, and its marks are the means around their 10% and 90% points. Its count includes its share of the bonds, so a formally empty shell has one too.", "What a shell has below the lowest energy that is counted, as in the 2s bands of N, O and F, is left out, so its count can be short.", "Energies are from the valence-band top, and states are counted down to −12 eV. A shell may have gaps between its marks, so its centre is a mean and needn't be a level. Weight in a distant band can pull a mark far out, and the centre too.", "The U lowers the filled states of the shell that it acts on and raises the empty ones, so these figures depend on its size.", "The shares of the highest filled and the lowest empty state are means over any states that are degenerate with them. Those within 0.3 eV can differ, since a flatter band nearby can outweigh that state.", "The rest of the states lies in shells that aren't named, such as most elements' outer s, or in no orbital, as between the atoms. Most metals' empty p shells aren't projected on, so their neighbours' counts and shares take in part of that weight.", "The d shell of Sm is wide enough to take in part of the neighbours' states, so its weight in the filled states can be too high.", "The remaining notes are on the crystal's structure and ground state.", "Sm is calculated as trivalent, with its 4f electrons held in the core, so their moment and levels are left out. Its PAW file is pslibrary's, regenerated with an added f projector that was set by agreement with VASP.", "Sm's empty 4f level may really lie below the conduction band, and narrow the gap.", "In our tests on oxides, the gap in r²SCAN with a U missed measured ones by 0.5 eV on average, and was about as often too wide as too narrow.", "r²SCAN+U can choose the wrong magnetic order, or give one to a crystal that really has none."], "caution": "The crystal's structure or ground state is in some doubt; see the notes after the results.", "structure": {"cell": {"a": 7.407, "b": 8.589, "c": 5.711}, "sites": [["Sm", "4g", 0.1395, 0.3279, 0], ["Mn", "4e", 0, 0, 0.2565], ["Mn", "4h", 0.0883, 0.6497, 0.5], ["O", "4f", 0, 0.5, 0.2755], ["O", "4g", 0.1592, 0.0531, 0], ["O", "4h", 0.1516, 0.0643, 0.5], ["O", "8i", 0.1006, 0.7941, 0.2467]], "relaxed_in": "r²SCAN+U (U = 1.7 eV on Mn)", "starting_structure": "a calculated one from the Materials Project"}, "values": {"filled_shells": {"Sm 5d": {"electrons_per_atom": 1.2, "centre_eV": -3.44, "lower_mark_eV": -5.4, "upper_mark_eV": -1.5}, "Mn 3d": {"electrons_per_atom": 4.8, "centre_eV": -3.71, "lower_mark_eV": -5.8, "upper_mark_eV": -1.0}, "O 2p": {"electrons_per_atom": 5.0, "centre_eV": -2.99, "lower_mark_eV": -5.3, "upper_mark_eV": -1.0}}, "shares_within_0.3_eV_of_the_valence_band_top_percent": {"O 2p": 58, "Mn 3d": 37, "the rest": 5}, "shares_within_0.3_eV_of_the_conduction_band_bottom_percent": {"Mn 3d": 56, "O 2p": 33, "Sm 5d": 3, "the rest": 8}, "shares_of_the_highest_filled_state_percent": {"O 2p": 59, "Mn 3d": 36, "the rest": 4}, "shares_of_the_lowest_empty_state_percent": {"Mn 3d": 59, "O 2p": 29, "Sm 5d": 3, "the rest": 9}}, "ground_state": {"method": "r²SCAN+U", "program": "our DFT code", "energy_above_hull_meV_per_atom": 0, "magnetic_order_without_4f_moments": "antiferromagnetic"}, "notes_on_the_results": {"notes": ["The remaining notes are on the crystal's structure and ground state.", "The electrons with a U may settle in several states, and this is the lowest that a search found in this cell."]}, "run_times": {"this_property": ["Our DFT code, r²SCAN+U single point with density of states (64 atoms, 60 k-points, 320-point k-mesh for the density of states, spin-polarised): 17 min on 16 vCPUs (AMD EPYC)."]}}